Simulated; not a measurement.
{"formula": "Zr3PTe3", "space_group": "P2_1/m", "property": "relaxed structure and formation energy", "method": {"name": "r²SCAN+rVV10", "program": "dft"}, "notes": ["A learned potential took the relaxation's first steps, and DFT finished it. No distortion of lower symmetry was looked for, except any that an order of spins or orbitals brings, so the crystal may be unstable against one.", "The values with spin–orbit coupling rest on a further run, with no atom moved. All the others leave it out.", "The hull is built from a list of measured and predicted phases of these elements, in the same method. Most of those were relaxed by a learned potential and then loosely by DFT, which in a few left the potential's cell as it was.", "In our tests the cohesive energies of 22 transition metals missed by 0.4 eV per atom on average, and a compound carries its elements' errors in proportion.", "The states at the Fermi level are averaged over about 0.1 eV.", "A label such as Zr1 counts that element's sites, in the structure's order.", "Our list of phases has no other structure of this formula, so none was compared."], "values": {"formation_energy_eV_per_atom": -1.244, "energy_above_hull_meV_per_atom": 9, "cohesive_energy_eV_per_atom": 5.39, "band_gap_eV": 0.0, "states_at_fermi_level_per_eV_per_atom": 0.42, "unenhanced_sommerfeld_coefficient_mJ_per_K2_per_mol_of_atoms": 0.99, "density_g_per_cm3": 6.48, "volume_Å3_per_atom": 25.16, "magnetic_order": "none", "formation_energy_with_spin_orbit_eV_per_atom": -1.24, "band_gap_with_spin_orbit_eV": 0.0, "states_at_fermi_level_with_spin_orbit_per_eV_per_atom": 0.43, "dimensions_of_bonding": 3, "is_polar": false, "nearest_neighbours_Å": {"Zr–P": 2.56, "Zr–Te": 2.87}, "neighbours": {"Zr1": "3 P (2 at 2.60 and 1 at 2.61 Å), 3 Te (1 at 2.98 and 2 at 3.04 Å) and 7 Zr at 3.37 to 3.75 Å [ZrP₃Te₃ octahedron, angles 79 to 98°]", "Zr2": "1 P at 2.56 Å, 5 Te (2 at 2.88, 2 at 2.91 and 1 at 3.06 Å) and 4 Zr (2 at 3.62 and 2 at 3.70 Å) [ZrPTe₅ octahedron, angles 80 to 96°]", "Zr3": "2 P at 2.57 Å (99° apart), 4 Te (1 at 2.87, 1 at 2.90 and 2 at 3.08 Å) and 3 Zr (1 at 3.37 and 2 at 3.62 Å) [ZrP₂Te₄ octahedron, angles 79 to 99°]", "P": "6 Zr at 2.56 to 2.61 Å", "Te1": "4 Zr (2 at 2.91, 1 at 2.98 and 1 at 3.06 Å)", "Te2": "5 Zr (1 at 2.90, 2 at 3.04 and 2 at 3.08 Å)", "Te3": "3 Zr (1 at 2.87 and 2 at 2.88 Å)"}, "lowest_mixture_of_other_formulas": [{"formula": "Zr4PTe4", "space_group": "C2/m", "share_of_atoms": 0.643, "formation_energy_eV_per_atom": -1.235, "structure_is_by_analogy": true}, {"formula": "Zr2PTe2", "space_group": "R-3m", "share_of_atoms": 0.357, "formation_energy_eV_per_atom": -1.288, "structure_is_from": "the Materials Project"}], "energy_above_that_mixture_meV_per_atom": 9}, "structure": {"cell": {"a": 8.064, "b": 3.915, "c": 11.157, "beta": 90.06}, "sites": [["Zr", "2e", 0.0958, 0.25, 0.1135], ["Zr", "2e", 0.1155, 0.25, 0.6505], ["Zr", "2e", 0.6776, 0.25, 0.1213], ["P", "2e", 0.1156, 0.25, 0.8802], ["Te", "2e", 0.1489, 0.25, 0.3776], ["Te", "2e", 0.6173, 0.25, 0.865], ["Te", "2e", 0.6245, 0.25, 0.3756]], "relaxed_in": "r²SCAN+rVV10", "before_relaxation": {"source": "a calculated one from the Alexandria database", "space_group": "P2_1/m", "cell": {"a": 8.146, "b": 3.912, "c": 11.2, "beta": 90.25}, "sites": [["Zr", "2e", 0.0972, 0.25, 0.1136], ["Zr", "2e", 0.1129, 0.25, 0.6522], ["Zr", "2e", 0.6789, 0.25, 0.1193], ["P", "2e", 0.1143, 0.25, 0.8814], ["Te", "2e", 0.1515, 0.25, 0.3786], ["Te", "2e", 0.6151, 0.25, 0.8625], ["Te", "2e", 0.6265, 0.25, 0.3744]]}}, "notes_on_the_results": {"notes": ["Through its 3 P and 3 Te, Zr1 shares edges with 10 Zr, and corners with 6 Zr (Zr–P/Te–Zr 167 to 179°). Through its 1 P and 5 Te, Zr2 shares edges with 8 Zr, and corners with 2 Zr (Zr–P/Te–Zr 167 to 176°). Through its 2 P and 4 Te, Zr3 shares edges with 10 Zr, and corners with 4 Zr (Zr–P/Te–Zr 173 to 179°).", "The formation energy is relative to ω-Zr (lower in r²SCAN+rVV10 than its usual form), black P (measured enthalpies usually start from red P or else from white P, which lies higher) and trigonal Te.", "The relaxed crystal is itself among the listed phases, one from Alexandria.", "No lower state came from starting with parallel or opposed spins."], "on_the_method": {"known_error": "On compounds with a large volume per atom in our tests, it missed measured formation enthalpies by 0.06 eV per atom and volumes by 1.7% on average. Its competing phases and elements may have used any of our builds. Put on one zero, their energies agreed within 0.13 meV per atom in nine of ten, but about one magnetic run in fifty ended in another state."}}, "run_times": {"relaxation_and_ground_state": ["The learned potential PET-MAD, first guess at the structure, which DFT may not use (14 atoms): 11 s on 4 vCPUs (AMD EPYC).", "r²SCAN+rVV10 single point (14 atoms, 24 k-points, spin-polarised): 16 s on 4 vCPUs (Intel Xeon).", "r²SCAN+rVV10 single point, 12 runs: from 7 s (14 atoms, 120 k-points, light settings) to 47 s (28 atoms, 60 k-points, spin-polarised, light settings) on 16 vCPUs, summing to 3.3 min.", "r²SCAN+rVV10 relaxation (14 atoms, 120 k-points, 7 steps): 16 s on 16 vCPUs (AMD EPYC).", "r²SCAN+rVV10 single point with band energies (14 atoms, 120 k-points, bands at 201 k-points): 17 s on 16 vCPUs (AMD EPYC).", "r²SCAN+rVV10 single point with density of states (14 atoms, 72 k-points, 576-point k-mesh for the density of states): 19 s on 16 vCPUs (Intel Xeon).", "r²SCAN+rVV10+SOC single point with density of states (14 atoms, 72 k-points, 576-point k-mesh for the density of states): 61 s on 16 vCPUs (AMD EPYC).", "Together these used 85 vCPU-minutes."]}}